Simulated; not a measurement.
{"subject": "Diffusion of one Cr adatom at a close-packed step of Mo(110)", "series": ["Adatoms at a close-packed step of Mo(110), in which the adatom changes", "Cr adatoms at a close-packed step of metals' bcc (110) faces, in which the substrate's metal changes"], "substrate": "The cell has Mo₈₀ and one adatom, in 10.89 × 11.76 Å at 90°, and is 24.7 Å high. It was cut from the bcc crystal (a = 3.143 Å in r²SCAN+rVV10), with close-packed rows along x, and its lowest 40 atoms are held. The slab is the vicinal (5 4 1) face, whose straight steps have no kinks and lie only four or five rows apart. The clean slab was relaxed in each semilocal method, also from one random shake, which found nothing lower by over 0.02 eV. No other reconstruction was tried, whatever the real face does.", "method": {"r²SCAN+rVV10": "Plane-wave PAW in the DFT code, with a cutoff of 510 eV (the middle of a smooth one), 3 × 3 k-points centred on Γ, Gaussian smearing of 0.15 eV extrapolated to zero, and a dipole correction. Spin is collinear, with a free moment. Each site and saddle is converged to 0.03 eV/Å on DFT's own forces, and each saddle's DFT curvature along its path is negative or nearly zero, unless a doubt says otherwise. Forces had an SCF tolerance of 1e-6 eV an atom, which is looser than the default. Each energy had the default, and the program's search for lower electronic states. In a magnetic slab that search keeps the order of the slab's moments.", "PBEsol": "Converged in the same way at its own lattice constant (-0.4%), with a cutoff of 420 eV. Its points began at r²SCAN+rVV10's, and it had no search of its own for other sites or paths.", "RPBE": "Converged in the same way at its own lattice constant (+1.0%), with a cutoff of 420 eV. Its points began at r²SCAN+rVV10's, and it had no search of its own for other sites or paths.", "search": "The learned potential PET-OMat-S v1.0.0 and then PET-OMAD-S v1.0.0, corrected to this case's 236 r²SCAN+rVV10 points, proposed the structures. From 25 unlike places it found 4 sites and traced 4 paths between sites, and 6 exchanges with one surface atom, of which DFT followed the lowest if it came within about 0.6 eV of the hops. Every energy here is DFT's, but which sites a saddle joins, and the stability of each point in other directions, rest on that corrected potential. An exchange that DFT didn't follow can still end far below the adatom's lowest site.", "left_out": "The energies have no zero-point or thermal part, and no spin–orbit coupling. The cell is neutral, and the surface has no defects but those named."}, "known_errors": ["Against 5 measured barriers along steps, r²SCAN+rVV10's median error is 35% (0.27 eV), and against 10 measured Ehrlich–Schwoebel barriers it is 0.15 eV (120% of their mean size), with 0.68 eV the worst. PBEsol's are 39% and 136%, and RPBE's 30% and 98%. Always guessing the median measured value would err by 18% and 0.05 eV (44%), so both miss our marks. It was noticed afterwards that one measured descent probably counts from a trap at the step's brink. Counted so, r²SCAN+rVV10's median error falls to 0.10 eV (85%), which still misses. Real steps have kinks, at which descent can be easier. On flat faces, mostly of metals, r²SCAN+rVV10's barriers have a median error of 26% against 87 measurements, which misses our mark of 20%.", "Against 26 measured adsorption energies of metal atoms, nearly all on metals, r²SCAN+rVV10's median error is 26% (0.53 eV; always guessing the measured median gives 15%), and it binds too strongly in 21. That misses our mark of 10%.", "A harder search from other starts, begun on another potential, was made for 7 random cases of this sort (1 slower one had not ended, and may do worse). It changed none of 27 barriers by over 0.03 eV, and 1 more had a value in only one of the searches. Rearranged structures are only met by chance, and it met one over 0.1 eV below the usual search's lowest in none of those cases.", "In 4 random cases at steps, one more layer with a finer k-mesh and more vacuum changed barriers by a mean of 0.02 eV (4% of their mean size) and at most 0.05 eV, and adsorption energies by a mean of 0.01 eV (1% or less of their mean size) and at most 0.01 eV. It changed one case's Ehrlich–Schwoebel barriers by more, from +0.09 to -0.06 eV by a hop, and from -0.07 to -0.16 by exchange. Wider terraces weren't tried. "], "meanings": "An adsorption energy is from the clean slab and the free atom, and is negative where the atom binds. The terrace's hop runs along the step, between the first and second rows behind the edge's own. A barrier for descending counts from the lowest site at the brink, or from the terrace's if the brink has none. An Ehrlich–Schwoebel barrier is the descent's saddle less that of the terrace's hop. In an exchange the adatom takes the place of an atom of the edge, and pushes it out to the step's foot. Exchange on the terrace and along the foot isn't covered, though on some (100) faces it is the terrace's easier move.", "doubts": ["Some of these results are doubtful; see the notes after them."], "energies_eV": {"barrier for hopping on the terrace": {"r²SCAN+rVV10": 0.32, "RPBE": 0.344}, "barrier for hopping along the step's foot": {"r²SCAN+rVV10": 0.322, "PBEsol": 0.438, "RPBE": 0.338}, "barrier for descending by a hop": {"r²SCAN+rVV10": 0.765, "PBEsol": 0.929, "RPBE": 0.719}, "Ehrlich–Schwoebel barrier, by a hop": {"r²SCAN+rVV10": 0.649, "PBEsol": 0.755, "RPBE": 0.579}, "energy at the step's foot, from the terrace": {"r²SCAN+rVV10": -0.589, "PBEsol": -0.581, "RPBE": -0.504}, "adsorption energy at the step's foot": {"r²SCAN+rVV10": -3.563, "PBEsol": -4.034, "RPBE": -3.147}}, "agreement_between_methods": ["The barrier for hopping along the step's foot spans 0.116 eV among these 3 methods, or 32% of their mean size.", "The adsorption energy at the step's foot spans 0.887 eV among these 3 methods, or 25% of their mean size.", "They agree on the sign of each energy that more than one of them gives."], "rates_per_second": {"about": "At 25, 100, 250 and 400 °C, for crossing one copy of that saddle from the site that its barrier counts from, by transition-state theory with no tunnelling or recrossing. Every method takes r²SCAN+rVV10's prefactors, which treat the adatom alone, on a held slab, as a quantum harmonic oscillator. The prefactors haven't been checked against measurements, and an error of 0.1 eV in a barrier changes a rate 49-fold at 25 °C and 5.6-fold at 400 °C.", "hopping on the terrace": {"prefactor": "2.5e12, 2.5e12, 2.5e12, 2.5e12 (from vibrations of 2.0, 3.0 and 5.1 THz at the site, and 2.5 and 4.9 THz across the saddle)", "r²SCAN+rVV10": "9.9e6, 1.2e8, 2.1e9, 1.0e10", "PBEsol": "2.0e4, 8.3e5, 6.0e7, 6.4e8", "RPBE": "3.9e6, 5.7e7, 1.2e9, 6.7e9", "fastest_over_slowest": "5.1e2, 1.4e2, 35, 16"}, "hopping along the step's foot": {"prefactor": "2.7e12, 2.7e12, 2.7e12, 2.7e12 (from vibrations of 2.6, 3.6 and 4.8 THz at the site, and 3.4 and 5.0 THz across the saddle)", "r²SCAN+rVV10": "9.7e6, 1.2e8, 2.1e9, 1.0e10", "PBEsol": "1.1e5, 3.2e6, 1.6e8, 1.4e9", "RPBE": "5.2e6, 7.3e7, 1.5e9, 7.8e9", "fastest_over_slowest": "91, 37, 13, 7.4"}, "descending by a hop": {"prefactor": "3.0e12, 3.0e12, 2.9e12, 2.9e12 (from vibrations of 1.9, 2.8 and 4.9 THz at the site, and 1.9 and 4.5 THz across the saddle)", "r²SCAN+rVV10": "3.5e-1, 1.4e2, 1.3e5, 5.5e6", "PBEsol": "5.9e-4, 8.4e-1, 3.3e3, 3.3e5", "RPBE": "2.1e0, 5.8e2, 3.5e5, 1.2e7", "fastest_over_slowest": "3.5e3, 6.9e2, 1.1e2, 37"}}, "sites_and_saddles_in_r²SCAN+rVV10": {"terrace site": {"nearest_neighbours_A": "1 Mo at 2.59, 1 Mo at 2.61, 2 Mo at 2.99", "distance_beyond_the_edge's_row_A": -3.78, "height_over_the_edge's_row_A": 2.15, "most_displaced_atom_of_the_slab": "Mo, by 0.06 Å", "adatom's_Bader_charge_e": 0.25, "adatom's_Hirshfeld_moment_muB": 4.0, "cell's_moment_muB": 2.35, "change_in_the_work_function_eV": -0.39, "atoms_around_the_adatom_A": "Cr 0.00 0.00 0.00; Mo 0.91 0.87 -2.27; Mo -0.92 -1.67 -1.78; Mo -1.83 0.85 -2.20; Mo 1.82 -1.62 -1.73; Mo -0.03 -0.83 -4.11"}, "saddle on the terrace": {"energy_over_the_terrace_site_eV": 0.32, "nearest_neighbours_A": "1 Mo at 2.60, 1 Mo at 2.62", "distance_beyond_the_edge's_row_A": -3.79, "height_over_the_edge's_row_A": 2.25, "most_displaced_atom_of_the_slab": "Mo, by 0.07 Å", "adatom's_Bader_charge_e": 0.29, "adatom's_Hirshfeld_moment_muB": 4.29, "cell's_moment_muB": 2.89, "change_in_the_work_function_eV": -0.4, "adatom's_rough_share_of_the_motion_along_the_path": 0.98, "atoms_around_the_adatom_A": "Cr 0.00 0.00 0.00; Mo -0.48 0.87 -2.40; Mo 0.48 -1.74 -1.90; Mo 2.24 0.80 -2.32; Mo -2.23 -1.64 -1.85; Mo -3.17 0.83 -2.32; Mo 3.18 -1.67 -1.86"}, "site at the brink": {"energy_over_the_terrace_site_eV": 0.204, "nearest_neighbours_A": "1 Mo at 2.61, 1 Mo at 2.67, 1 Mo at 2.92, 1 Mo at 3.10", "distance_beyond_the_edge's_row_A": -1.31, "height_over_the_edge's_row_A": 2.16, "most_displaced_atom_of_the_slab": "Mo, by 0.06 Å", "adatom's_Bader_charge_e": 0.24, "adatom's_Hirshfeld_moment_muB": 4.16, "cell's_moment_muB": 4.83, "change_in_the_work_function_eV": -0.37, "atoms_around_the_adatom_A": "Cr 0.00 0.00 0.00; Mo 1.02 0.79 -2.27; Mo -0.81 -1.72 -1.87; Mo -1.71 0.79 -2.23; Mo 1.88 -1.66 -1.82; Mo 0.04 -0.94 -4.10; Mo 0.06 3.27 -2.72"}, "saddle of the descent by a hop": {"energy_over_the_terrace_site_eV": 0.969, "nearest_neighbours_A": "1 Mo at 2.70, 1 Mo at 2.71", "distance_beyond_the_edge's_row_A": 1.0, "height_over_the_edge's_row_A": 2.13, "most_displaced_atom_of_the_slab": "Mo, by 0.04 Å", "adatom's_Bader_charge_e": 0.22, "adatom's_Hirshfeld_moment_muB": 4.67, "cell's_moment_muB": 5.62, "adatom's_rough_share_of_the_motion_along_the_path": 0.99, "atoms_around_the_adatom_A": "Cr 0.00 0.00 0.00; Mo -1.34 0.59 -2.27; Mo 1.39 0.57 -2.25; Mo 0.45 3.05 -2.67; Mo 0.44 -1.21 -3.98; Mo -2.26 3.06 -2.67; Mo 4.05 0.57 -2.25; Mo -4.06 0.58 -2.27"}, "site at the step's foot": {"energy_over_the_terrace_site_eV": -0.589, "nearest_neighbours_A": "1 Mo at 2.63, 1 Mo at 2.72, 1 Mo at 2.76, 1 Mo at 2.95", "distance_beyond_the_edge's_row_A": 2.61, "height_over_the_edge's_row_A": 0.07, "most_displaced_atom_of_the_slab": "Mo, by 0.06 Å", "adatom's_Bader_charge_e": 0.31, "adatom's_Hirshfeld_moment_muB": 3.95, "cell's_moment_muB": 4.74, "change_in_the_work_function_eV": -0.12, "atoms_around_the_adatom_A": "Cr 0.00 0.00 0.00; Mo 0.99 0.78 -2.31; Mo -0.85 -1.76 -1.89; Mo -0.85 2.57 -0.54; Mo -1.77 0.75 -2.24; Mo 1.87 -1.72 -1.87; Mo 1.85 2.51 -0.55"}, "saddle along the step's foot": {"energy_over_the_terrace_site_eV": -0.267, "nearest_neighbours_A": "1 Mo at 2.65, 1 Mo at 2.72, 1 Mo at 2.77", "distance_beyond_the_edge's_row_A": 2.7, "height_over_the_edge's_row_A": 0.2, "most_displaced_atom_of_the_slab": "Mo, by 0.07 Å", "adatom's_Bader_charge_e": 0.35, "adatom's_Hirshfeld_moment_muB": 4.18, "cell's_moment_muB": 5.11, "change_in_the_work_function_eV": -0.15, "adatom's_rough_share_of_the_motion_along_the_path": 0.98, "atoms_around_the_adatom_A": "Cr 0.00 0.00 0.00; Mo -0.45 0.84 -2.47; Mo 0.49 -1.71 -2.06; Mo 0.49 2.64 -0.69; Mo 2.27 0.82 -2.39; Mo -2.21 -1.66 -2.00; Mo -2.21 2.58 -0.69; Mo -3.16 0.83 -2.40; Mo 3.20 -1.67 -2.02; Mo 3.16 2.60 -0.68"}}, "clean_surface": {"work_function_eV": {"r²SCAN+rVV10": 4.47, "PBEsol": 4.47, "RPBE": 4.2}, "largest_Hirshfeld_moment_of_an_atom_muB": {"r²SCAN+rVV10": 0.27, "PBEsol": 0.0, "RPBE": 0.0}}, "free_atom": {"moment_muB": {"r²SCAN+rVV10": 6.0, "PBEsol": 6.0, "RPBE": 6.0}}, "notes_on_the_results": {"doubts": ["The methods give the adatom unlike spins at its lowest site, with 3.9 μB in r²SCAN+rVV10, 2.9 μB in PBEsol and 3.6 μB in RPBE.", "The clean slab is magnetic in r²SCAN+rVV10 (up to 0.27 μB on an atom), but not in PBEsol and RPBE. That magnetism may be an error of the functional, which its values then carry."]}, "run_times": ["r²SCAN+rVV10 relaxation of a bulk metal in the DFT code (1 atoms): 9 s on 8 vCPUs (AMD EPYC).", "r²SCAN+rVV10 relaxation of a clean slab (80 atoms): 1,062 s on 16 vCPUs (AMD EPYC).", "search for sites and paths on the learned potential PET-OMat-S v1.0.0 (81 atoms): 160 s on 8 vCPUs (Intel Xeon).", "r²SCAN+rVV10 single points that steer the search in the DFT code, 19 runs (81 atoms): 471 to 5,733 s each on 16 vCPUs (AMD EPYC, AMD EPYC 9755, Intel Xeon, Intel Xeon 6975P-C, Intel Xeon Platinum 8488C).", "search for sites and paths on the learned potential PET-OMat-S v1.0.0, corrected to the DFT points so far, 3 runs (81 atoms): 579 to 8,873 s each on 8 vCPUs (AMD EPYC).", "r²SCAN+rVV10 points that settle a minimum, and its search for lower states, in the DFT code, 6 runs (81 atoms): 1,744 to 4,909 s each on 16 vCPUs (AMD EPYC, AMD EPYC 9755, Intel Xeon, Intel Xeon 6975P-C).", "convergence of a site or saddle in the DFT code, with no result as it ran out of memory, 13 runs: 3,539 to 10,089 s each on 16 vCPUs (AMD EPYC, AMD EPYC 9755, Intel Xeon, Intel Xeon 6975P-C, Intel Xeon Platinum 8488C).", "r²SCAN+rVV10 points that settle a saddle, and its search for lower states, in the DFT code, 5 runs (81 atoms): 2,295 to 7,539 s each on 32 vCPUs (AMD EPYC, Intel Xeon 6975P-C).", "r²SCAN+rVV10 points that settle a minimum, and its search for lower states, in the DFT code, 8 runs (81 atoms): 2,213 to 4,922 s each on 32 vCPUs (AMD EPYC, AMD EPYC 9755, Intel Xeon 6975P-C).", "r²SCAN+rVV10 points that settle a saddle, and its search for lower states, in the DFT code, 4 runs (81 atoms): 1,982 to 3,490 s each on 16 vCPUs (AMD EPYC 9755, Intel Xeon, Intel Xeon 6975P-C).", "search for sites and paths on the learned potential PET-OMat-S v1.0.0, corrected to the DFT points so far, 3 runs (81 atoms): 3,649 to 4,332 s each on 16 vCPUs (AMD EPYC, Intel Xeon).", "search for sites and paths on the learned potential PET-OMAD-S v1.0.0, corrected to the DFT points so far (81 atoms): 573 s on 16 vCPUs (AMD EPYC).", "search for sites and paths on the learned potential PET-OMAD-S v1.0.0, corrected to the DFT points so far (81 atoms): 187 s on 8 vCPUs (Intel Xeon).", "r²SCAN+rVV10 single point of a clean slab, with the search for lower states, in the DFT code (80 atoms): 7,471 s on 16 vCPUs (Intel Xeon Platinum 8175M).", "r²SCAN+rVV10 states of a free atom in the DFT code (1 atoms): 31 s on 8 vCPUs (AMD EPYC).", "r²SCAN+rVV10 single points for the adatom's vibrations in the DFT code, 6 runs (81 atoms): 1,602 to 3,115 s each on 16 vCPUs (Intel Xeon 6975P-C, Intel Xeon Platinum 8375C, Intel Xeon Platinum 8488C).", "PBEsol relaxation of a bulk metal in the DFT code (1 atoms): 7 s on 8 vCPUs (AMD EPYC).", "PBEsol relaxation of a clean slab, 2 runs (80 atoms): 63 to 334 s each on 16 vCPUs (AMD EPYC).", "PBEsol single point of a clean slab, with the search for lower states, in the DFT code (80 atoms): 290 s on 16 vCPUs (AMD EPYC).", "PBEsol states of a free atom in the DFT code (1 atoms): 10 s on 8 vCPUs (AMD EPYC).", "PBEsol points that settle a saddle, and its search for lower states, in the DFT code, 3 runs (81 atoms): 1,027 to 1,474 s each on 16 vCPUs (Intel Xeon 6975P-C).", "PBEsol points that settle a minimum, and its search for lower states, in the DFT code, 3 runs (81 atoms): 1,576 to 2,017 s each on 16 vCPUs (Intel Xeon 6975P-C).", "RPBE relaxation of a bulk metal in the DFT code (1 atoms): 7 s on 8 vCPUs (AMD EPYC).", "RPBE relaxation of a clean slab, 2 runs (80 atoms): 54 to 359 s each on 16 vCPUs (AMD EPYC).", "RPBE single point of a clean slab, with the search for lower states, in the DFT code (80 atoms): 329 s on 16 vCPUs (AMD EPYC).", "RPBE states of a free atom in the DFT code (1 atoms): 10 s on 8 vCPUs (AMD EPYC).", "RPBE points that settle a saddle, and its search for lower states, in the DFT code, 3 runs (81 atoms): 1,415 to 2,333 s each on 16 vCPUs (AMD EPYC 9755, Intel Xeon 6975P-C).", "RPBE points that settle a minimum, and its search for lower states, in the DFT code, 3 runs (81 atoms): 1,082 to 1,391 s each on 16 vCPUs (Intel Xeon 6975P-C)."]}